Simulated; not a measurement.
{"formula": "BiP4O12", "space_group": "C2/c", "property": "refractive index and optical absorption", "method": {"name": "r²SCAN by independent particles, moved to HSE06's gap, without excitons, local fields, phonons or spin–orbit coupling", "program": "dft", "known_error": "We have no test on magnets, and in our tests on 54 other crystals with direct gaps over 1.2 eV, it missed the refractive index measured below the gap by 3% on average."}, "notes": ["The onsets share the error of HSE06's gap. We have no test on such magnets, and in our tests on 44 magnetic insulators of 3d metals HSE06 missed the measured gap by 0.7 eV on average.", "The remaining notes are on the crystal's structure and ground state.", "r²SCAN can choose the wrong magnetic order, or give one to a crystal that really has none."], "caution": "Some of these results are doubtful; see the notes after them.", "values": {"refractive_index_at_long_wavelengths": 2.08, "electronic_permittivity": 4.32, "refractive_index_at_589_nm": 1.53, "refractive_index_at_589_nm_by_polarisation": {"along b": 1.51, "at 5° from c": 1.25, "nearly perpendicular to the bc plane": 1.96}, "birefringence_at_long_wavelengths": 0.142, "birefringence_at_589_nm": 0.704, "abbe_number": null, "onset_of_direct_absorption_at_1_per_μm_eV": 1.28, "onset_above_band_gap_eV": 0.54, "onset_of_direct_absorption_at_10_per_μm_eV": 1.57, "direct_absorption_at_589_nm_per_μm": 22, "efficiency_of_an_ideal_solar_cell_0.5_μm_thick_by_direct_absorption_percent": 14.8}, "structure": {"cell": {"a": 16.011, "b": 7.117, "c": 9.341, "beta": 124.94}, "sites": [["Bi", "4e", 0, 0.2095, 0.25], ["P", "8f", 0.1399, 0.4725, 0.1224], ["P", "8f", 0.1452, 0.1319, 0.6901], ["O", "8f", 0.0647, 0.4871, 0.4332], ["O", "8f", 0.0617, 0.0576, 0.6989], ["O", "8f", 0.1234, 0.3037, 0.1996], ["O", "8f", 0.1373, 0.1111, 0.5223], ["O", "8f", 0.1569, 0.3501, 0.7403], ["O", "8f", 0.2487, 0.4491, 0.1534]], "relaxed_in": "r²SCAN", "starting_structure": "a calculated one from the Materials Project"}, "ground_state": {"method": "r²SCAN", "program": "dft", "energy_above_hull_meV_per_atom": 58, "magnetic_order": "ferromagnetic", "kind_of_order_is_decided_in_this_method": false}, "notes_on_the_results": {"notes": ["Every transition is moved up by 0.82 eV, which makes the least direct gap 1.28 eV, as in HSE06. The band gap in HSE06 is 0.74 eV, and without a phonon or the flip of a spin nothing is absorbed between the two.", "The transition across r²SCAN's least direct gap, at Γ, is weak: its Kane energy 2|p|²/m is 0.07 eV, as a mean over polarisations. No transition at that point up to 3.0 eV higher has a mean Kane energy of 1 eV.", "Some polarisation reaches 1 per μm at 1.28 eV, and at 1.43 eV all of them do, a spread of 0.15 eV. The first polarisation lies nearly perpendicular to the ab plane and the last at 15° from a, 85° apart.", "Up to 8 eV, the mean ε₂, smoothed by 0.1 eV, has peaks of 4.9 at 1.9 eV and 0.56 at 4.3 eV.", "Light of 589 nm lies above the direct gap, so the index there is the real part of a complex one, which we haven't tested and which can change fast with the wavelength. The mean index doesn't rise from 656 nm to 486, where it is 2.51 and 1.68, so it has no Abbe number.", "Sunlight (AM1.5G) offers 58.4 mA/cm² above the band gap of 0.74 eV, of which a film 500 nm thick on a mirror, with no reflection at its front, absorbs 35.8 by direct transitions. With only the radiative loss of a perfect absorber with that gap, a film's efficiency would be 14.8%. That is as uncertain as the absorption near the edge.", "The shift exceeds the gap that it corrects, so the strength of the absorption near the edge is uncertain. Where that absorption is strong, the index is uncertain too, even at long wavelengths. In a magnet one shift for all transitions is crude, and those within an ion's own shell, which colour many such crystals, are missing. If p, d or f levels of Bi form a band edge, spin–orbit coupling mixes them, which can brighten a weak or forbidden transition, though not one that parity forbids, and can shrink the spread between polarisations.", "The remaining notes are on the crystal's structure and ground state.", "Learned potentials relaxed some other structures of this formula and put them higher, and DFT didn't calculate them, so one may still be lower.", "The magnetic order is undecided, since a rougher run with opposed spins, which are slight within the atomic spheres, ended near or below parallel spins and wasn't followed up.", "In r²SCAN, a gap as narrow as this crystal's is often half the real one, or less.", "By the formula's charges, its Bi has a partly filled s shell, so in the real crystal those ions may split into two valences, and have no moments. In our tests the lowest forms of BaBiO₃, SrBiO₃ and BiO₂ had two Bi sites and no moments."]}, "run_times": {"this_property": ["HSE06 single point with band energies (34 atoms, 3×3×3 k-mesh, bands at 7 k-points, spin-polarised): 90 s on 16 vCPUs (AMD EPYC).", "r²SCAN single point with independent-particle optics (34 atoms, 96 k-points, 48-point k-mesh for the optics, 204 bands, k·p interpolation between the k-points, spin-polarised): 81 s on 16 vCPUs (AMD EPYC).", "r²SCAN single point with independent-particle optics (34 atoms, 96 k-points, 1 k-point for the optics, 39 empty bands, spin-polarised): 46 s on 16 vCPUs (AMD EPYC).", "Together these used 58 vCPU-minutes."]}}